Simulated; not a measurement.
{"formula": "Li2Cd2O3", "space_group": "C2/m", "property": "spin–orbit splittings at the band edges", "method": {"name": "r²SCAN with spin–orbit coupling", "program": "dft", "known_error": "In our tests on 11 semiconductors with no atom heavier than tellurium, r²SCAN's split-off energies were typically 5% under the measured ones (in Carrier and Wei, arXiv:cond-mat/0403409), while its gaps are usually too narrow, and its spin splittings have had only one test against measurement (Sakano et al., arXiv:1205.3005)."}, "notes": ["The bands, and so the gap, were made self-consistent with spin–orbit coupling, with no atom moved.", "The crystal has an inversion, which with time reversal keeps every level twofold, so no band's spins are split.", "Coordinates of k are in the reciprocal axes of the conventional cell.", "The remaining notes are on the crystal's structure and ground state.", "The gap of an oxide of Zn, Cd, In or tetravalent Sn in r²SCAN is often half the real one."], "caution": "The crystal's structure or ground state is in some doubt; see the notes after the results.", "values": {"r²SCAN_gap_without_the_coupling_eV": 0.85, "r²SCAN_gap_with_the_coupling_eV": 0.85, "valence_top_at": "zone-boundary point k = (1, 0, −0.5)", "conduction_bottom_at": "Γ", "valence_spin_splitting_meV": 0, "valence_spin_splitting_coefficient_α_eV_Å": 0, "conduction_spin_splitting_meV": 0, "conduction_spin_splitting_coefficient_α_eV_Å": 0}, "structure": {"cell": {"a": 10.584, "b": 3.208, "c": 5.357, "beta": 114.81}, "sites": [["Li", "4i", 0.1795, 0, 0.3288], ["Cd", "4i", 0.395, 0, 0.1558], ["O", "2a", 0, 0, 0], ["O", "4i", 0.2103, 0, 0.7044]], "relaxed_in": "r²SCAN", "starting_structure": "a calculated one from the Alexandria database"}, "ground_state": {"method": "r²SCAN", "program": "dft", "energy_above_hull_meV_per_atom": 55, "magnetic_order": "none"}, "notes_on_the_results": {"notes": ["Without the coupling, neither edge is a threefold level that lies clear of the other bands, so no split-off energy is given.", "The remaining notes are on the crystal's structure and ground state.", "Learned potentials relaxed some other structures of this formula and put them higher, and DFT didn't calculate them, so one may still be lower."]}, "run_times": {"this_property": ["r²SCAN+SOC single point with band energies (7 atoms, 200 k-points, with a search for the band edges over many further k-points): 10 s on 16 vCPUs (Intel Xeon)."]}}